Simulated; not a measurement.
{"subject": "A step of wet etching: the Sn–O bond of Sn(OH)₃–OSn(OH)₃, attacked in water by F⁻, with 3 further water molecules", "context": "The cluster is a free molecule that stands for one site of SnO₂, with no lattice to hold it. A metal starts with at most four neighbours here, fewer than it has in many solids, and so may react far more easily than its film. Its levels include its uptake of water, which is taken to be fast, so they aren't like for like with a nonmetal's. It can take up only the case's own few waters, which it shares with any second metal, so it may still have too few. The etchant is met in ammonium fluoride and buffered HF. Clusters and etchants are crossed systematically, so this needn't be a workable etch, and one step's rate isn't a film's etch rate.", "cluster_smiles": "[OH][Sn]([OH])([OH])[O:2][Sn:1]([OH])([OH])[OH]", "etchant_smiles": "[F-:3]", "numbered_atoms": "1 is the centre, 2 leaves it, and 3 or an atom like it attacks. Protons on N, O, S and halogens are free to move, so the names are of the starting forms.", "total_charge": -1, "method": {"search": "A learned potential (OrbMol-v2), with a correction for the solvent that we fitted to DFT, searched at random for the complexes, intermediates and saddles, with protons passing directly or by way of the other molecules. It kept only paths on which the named etchant breaks the named bond, though a water may bind the centre too, and which leave the cluster's other bonds whole. So an attack by another of the molecules, on another bond or on a capping group may be faster. It also left out structures with a further bridge to a metal, which can be much lower. Most of that search ran on a quicker network that we taught to copy the potential, which then refined the lowest. A second search tried more of the waters on each metal, and other ways of sharing them and their protons, at the minima and saddles of the likelier paths, and a third did so again at those that then seemed to decide the barrier. DFT converged those that seemed clearly lower, and ωB97M-V chose among them. B3LYP-D4 binds each of a metal's ligands about 10 kJ/mol more weakly than ωB97M-V. That, and its liking for H₃O⁺, were then allowed for in choosing those forms, the paths and the side wells. All structures are closed shells, so no path by way of radicals, or of the solid's own electrons and holes, was searched.", "structures_and_vibrations": "B3LYP-D4 in PySCF, in a C-PCM continuum of water with SMD's radii (but at least 2 Å for metals), then converged the lowest candidates, followed each saddle downhill to both its ends by relaxations in short steps, and gave the vibrations, by differences of its forces. Its basis is def2-SVP on H to F, and def2-TZVP on heavier atoms without the main groups' f functions, with diffuse functions on N, chalcogens and halogens. Every structure, vibration and energy here is from DFT or beyond. ", "energies": "Final energies are single points by PySCF, in the def2-TZVPD basis with density fitting, in SMD's continuum of water at 25 °C, with SMD18's radii for Br and I and at least 2 Å for each metal. Elements past Kr have def2's scalar-relativistic core potentials, and there is no other relativity, no spin–orbit coupling and no counterpoise correction. The second continuum is C-PCM, with 1.2 times the van der Waals radii (1.32 Å for H, and at least 2.4 Å for metals) and no surface tensions. The values in a vacuum are on the same structures. There most ions with two or more negative charges don't bind their last electrons, which only the basis holds in. CCSD(T) is a composite estimate of its basis limit in a vacuum, with ωB97M-V's solvation energy added: Hartree–Fock in quadruple zeta, MP2's correlation extrapolated from triple and quadruple zeta (both by PySCF), and Psi4's DLPNO-CCSD(T) less its local MP2 in triple zeta, with its normal cut-offs, but for a tight one on pairs and looser ones on triples. The bases are jun-cc-pV(n+d)Z for H, B to F and Al to Cl, cc-pwCVnZ for the d block, and aug-cc-pwCVnZ less its highest diffuse shell for the heavier p block, with core potentials from Cu on. The d block's outer cores and the heavier p block's d shells are correlated, and other cores are frozen. On 14 small reactions of ours, the local approximation was 0.014 eV (0.6% of their mean size) from canonical CCSD(T) on average, and at most 0.04 eV (3%), and bound every complex a little too weakly.", "charges_and_bond_orders": "Charges, Wiberg's bond orders (both in intrinsic atomic orbitals) and frontier levels are ωB97M-V's in SMD. Atoms are numbered by their lines in that point's own structure, and angles are in degrees.", "free_energies": "A free energy adds to each method's energy the zero-point and thermal terms of a rigid rotor and harmonic oscillator, with Grimme's free-rotor entropy for soft modes, at 1 mol/L. Each state is the lowest arrangement that was found for it, with no symmetry number or entropy of conformers, so values are for one bond. Changes of conformer and of hydrogen bonds, the moves of protons away from an intermediate's centre or within the reactants' and products' complexes, and a metal's uptake of water are all taken to be fast.", "barriers_and_rates": "The barrier is the largest rise in free energy along the path, from the separate reactants, their complex, or any intermediate that is reached before that rise's top. B3LYP-D4, with estimated thermal terms, judges which minima off the path are so reached. But where such a minimum seemed deep enough to raise the barrier, and its way in lay within about 30 kJ/mol of that top, ωB97M-V at 25 °C settles it for all methods. Every method's barrier is along the path that is lowest by ωB97M-V, which needn't be its own lowest. Rates are Eyring's, with no tunnelling or recrossing. The continuum is that of pure water at 25 °C at every temperature, which is a rough stand-in for a hot or concentrated bath, and its own entropy is counted in the energy. Bringing molecules together costs a gas's entropy here, so a barrier from the separate reactants probably grows too fast with temperature, by roughly 15 kJ/mol in 100 K, and these rates give no reliable activation energy."}, "known_errors": "These calculations missed their check against measurements, in every method. On 31 measured rates of molecules in water, ωB97M-V's barriers are 13 kJ/mol (17%) off on average, which is over a hundredfold in rate. It orders 49 of 53 clearly different pairs of molecules' rates rightly, but its differences are about as far off as the measured ones are large. Against 19 etch rates of Si, Ge and their compounds, each taken as one site's barrier, it's 27 kJ/mol (30%) off, and orders only 16 of 21 clear pairs rightly, so it doesn't predict selectivities. Its 22 activation energies are 30 kJ/mol (51%) too low on average. No molecule tested an oxidation, fluoride's attack on Si, or any bond of Si or Ge but Si–O, and nothing tested HfO₂, ZrO₂, a low-k film or any III–V compound but AlN. For metals, ωB97M-V's barriers are 15 kJ/mol (29%) too low on average for eight exchanges on dissolved Al and Ga. Against nine etch rates of metals' oxides they are 44 (54%) too low, and order only 8 of 14 clear pairs rightly. In our own tests, three new searches in place of the one, with an earlier and less thorough way of following them up, moved 102 barriers by 4 kJ/mol (6%) on average, 13 of them by over 10, and by at most 26. Converging and vibrating the structures again in a triple-zeta basis on every atom moved 21 smaller cases' barriers by 1.2 kJ/mol (1.4%) on average, and by at most 4. The forces leave out the grid's response. Adding it, on a finer grid, moved 34 structures' free energies by 0.3 kJ/mol on average (0.4% of a typical barrier), and by at most 3.", "separate_reactants": {"about": "The zero of every level is the cluster alone at 1 mol/L, and the etchant together with its waters at 1 mol/L, each in the continuum. Its metal has taken up no more water there, so the other levels include any that it then binds.", "cluster": {"centre": "Sn6", "centre's_charge": 2.04, "centre's_neighbours": [{"atoms": "Sn6–O5", "group": "O(Sn), which leaves", "length_ang": 1.967, "bond_order": 0.71, "charge": -1.03, "hydrogen_bonds_accepted": 0}, {"atoms": "Sn6–O7", "group": "OH", "length_ang": 1.975, "bond_order": 0.72, "charge": -0.91, "hydrogen_bonds_accepted": 0, "angle_from_the_leaving_atom": 105}, {"atoms": "Sn6–O8", "group": "OH", "length_ang": 1.995, "bond_order": 0.66, "charge": -0.9, "hydrogen_bonds_accepted": 1, "angle_from_the_leaving_atom": 103}, {"atoms": "Sn6–O9", "group": "OH", "length_ang": 1.979, "bond_order": 0.71, "charge": -0.91, "hydrogen_bonds_accepted": 0, "angle_from_the_leaving_atom": 114}], "highest_filled_eV": -11.376, "lowest_empty_eV": -0.592}, "etchant_with_its_waters": {"molecules": "F⁻ + 3 H₂O", "highest_filled_eV": -11.043, "imaginary_modes_counted_as_real_per_cm": ["44i"]}}, "mechanism": "binding first: the metal takes a new group, beside its waters or in place of one, and the bond breaks afterwards", "lowest_path_found": [{"point": "the reactants' complex", "molecules": "Sn₂H₁₂O₁₀ + F⁻", "free_energy_at_25_C_kJ_per_mol": {"ωB97M-V": -71.9, "PBE0-D3(BJ)": -58.5, "r²SCAN-D4": -85.5, "LC-ωPBE-D3(BJ)": -65.4, "ωB97M-V in C-PCM": -94.4}, "energy_without_thermal_terms_by_ωB97M-V_kJ_per_mol": -162.8, "centre": "Sn6", "centre's_charge": 1.99, "centre's_neighbours": [{"atoms": "Sn6–O5", "group": "OH(Sn), which leaves", "length_ang": 2.133, "bond_order": 0.41, "charge": -0.86, "hydrogen_bonds_accepted": 0}, {"atoms": "Sn6–O7", "group": "OH", "length_ang": 2.018, "bond_order": 0.6, "charge": -0.89, "hydrogen_bonds_accepted": 1, "angle_from_the_leaving_atom": 85}, {"atoms": "Sn6–O8", "group": "OH", "length_ang": 2.002, "bond_order": 0.66, "charge": -0.94, "hydrogen_bonds_accepted": 0, "angle_from_the_leaving_atom": 85}, {"atoms": "Sn6–O9", "group": "OH", "length_ang": 2.021, "bond_order": 0.59, "charge": -0.89, "hydrogen_bonds_accepted": 1, "angle_from_the_leaving_atom": 83}, {"atoms": "Sn6–O12", "group": "OH", "length_ang": 2.034, "bond_order": 0.61, "charge": -0.96, "hydrogen_bonds_accepted": 0, "angle_from_the_leaving_atom": 175}]}, {"point": "saddle 1", "what": "Between the two ends of its descents, Sn6–F10 forms and H15 moves from F10 to O7.", "unstable_mode_per_cm": "54i", "that_mode_mostly_changes": ["Sn6–F10"], "free_energy_at_25_C_kJ_per_mol": {"ωB97M-V": -65.2, "PBE0-D3(BJ)": -46.6, "r²SCAN-D4": -75.9, "LC-ωPBE-D3(BJ)": -56.7, "ωB97M-V in C-PCM": -82.7}, "energy_without_thermal_terms_by_ωB97M-V_kJ_per_mol": -144.6, "centre": "Sn6", "centre's_charge": 1.96, "centre's_neighbours": [{"atoms": "Sn6–O5", "group": "OH(Sn), which leaves", "length_ang": 2.141, "bond_order": 0.41, "charge": -0.86, "hydrogen_bonds_accepted": 0}, {"atoms": "Sn6–O8", "group": "OH", "length_ang": 2.033, "bond_order": 0.61, "charge": -0.96, "hydrogen_bonds_accepted": 0, "angle_from_the_leaving_atom": 172}, {"atoms": "Sn6–O9", "group": "OH", "length_ang": 2.01, "bond_order": 0.63, "charge": -0.96, "hydrogen_bonds_accepted": 0, "angle_from_the_leaving_atom": 87}, {"atoms": "Sn6–F10", "group": "FH", "length_ang": 3.168, "bond_order": 0.04, "charge": -0.6, "hydrogen_bonds_accepted": 0, "angle_from_the_leaving_atom": 89}, {"atoms": "Sn6–O11", "group": "OH", "length_ang": 2.036, "bond_order": 0.56, "charge": -0.88, "hydrogen_bonds_accepted": 1, "angle_from_the_leaving_atom": 84}, {"atoms": "Sn6–O12", "group": "OH", "length_ang": 2.004, "bond_order": 0.64, "charge": -0.94, "hydrogen_bonds_accepted": 0, "angle_from_the_leaving_atom": 88}], "other_changing_bonds": [{"atoms": "O7–H15", "length_ang": 1.342, "bond_order": 0.31}, {"atoms": "F10–H15", "length_ang": 1.044, "bond_order": 0.51}]}, {"point": "intermediate 1", "what": "an intermediate with the bond whole, and a new group other than water on the metal", "molecules": "Sn₂H₁₂O₁₀F⁻", "free_energy_at_25_C_kJ_per_mol": {"ωB97M-V": -121.9, "PBE0-D3(BJ)": -99.2, "r²SCAN-D4": -134.2, "LC-ωPBE-D3(BJ)": -112.2, "ωB97M-V in C-PCM": -142.2}, "energy_without_thermal_terms_by_ωB97M-V_kJ_per_mol": -207.0, "centre": "Sn6", "centre's_charge": 1.99, "centre's_neighbours": [{"atoms": "Sn6–O5", "group": "OH(Sn), which leaves", "length_ang": 2.12, "bond_order": 0.42, "charge": -0.86, "hydrogen_bonds_accepted": 0}, {"atoms": "Sn6–O7", "group": "OH", "length_ang": 2.061, "bond_order": 0.51, "charge": -0.89, "hydrogen_bonds_accepted": 1, "angle_from_the_leaving_atom": 86}, {"atoms": "Sn6–O8", "group": "OH₂", "length_ang": 2.203, "bond_order": 0.34, "charge": -0.74, "hydrogen_bonds_accepted": 0, "angle_from_the_leaving_atom": 84}, {"atoms": "Sn6–O9", "group": "OH", "length_ang": 2.033, "bond_order": 0.59, "charge": -0.97, "hydrogen_bonds_accepted": 0, "angle_from_the_leaving_atom": 94}, {"atoms": "Sn6–F10", "group": "F", "length_ang": 2.03, "bond_order": 0.44, "charge": -0.69, "hydrogen_bonds_accepted": 0, "angle_from_the_leaving_atom": 84}, {"atoms": "Sn6–O11", "group": "OH", "length_ang": 2.035, "bond_order": 0.59, "charge": -0.97, "hydrogen_bonds_accepted": 0, "angle_from_the_leaving_atom": 166}]}, {"point": "saddle 2", "what": "Between the two ends of its descents, Sn6–O5 breaks.", "unstable_mode_per_cm": "51i", "that_mode_mostly_changes": ["O5–Sn6"], "free_energy_at_25_C_kJ_per_mol": {"ωB97M-V": -74.1, "PBE0-D3(BJ)": -56.1, "r²SCAN-D4": -85.5, "LC-ωPBE-D3(BJ)": -64.8, "ωB97M-V in C-PCM": -99.5}, "energy_without_thermal_terms_by_ωB97M-V_kJ_per_mol": -161.0, "centre": "Sn6", "centre's_charge": 2.0, "centre's_neighbours": [{"atoms": "Sn6–O5", "group": "OH(Sn), which leaves", "length_ang": 3.182, "bond_order": 0.04, "charge": -0.91, "hydrogen_bonds_accepted": 1}, {"atoms": "Sn6–O7", "group": "OH", "length_ang": 2.07, "bond_order": 0.5, "charge": -0.89, "hydrogen_bonds_accepted": 1, "angle_from_the_leaving_atom": 82}, {"atoms": "Sn6–O8", "group": "OH", "length_ang": 2.03, "bond_order": 0.57, "charge": -0.88, "hydrogen_bonds_accepted": 1, "angle_from_the_leaving_atom": 75}, {"atoms": "Sn6–O9", "group": "OH", "length_ang": 2.004, "bond_order": 0.65, "charge": -0.95, "hydrogen_bonds_accepted": 0, "angle_from_the_leaving_atom": 168}, {"atoms": "Sn6–F10", "group": "F", "length_ang": 2.045, "bond_order": 0.43, "charge": -0.7, "hydrogen_bonds_accepted": 0, "angle_from_the_leaving_atom": 95}, {"atoms": "Sn6–O11", "group": "OH", "length_ang": 1.996, "bond_order": 0.66, "charge": -0.97, "hydrogen_bonds_accepted": 0, "angle_from_the_leaving_atom": 57}]}, {"point": "the products' complex", "molecules": "SnH₆O₅F⁻ + SnH₆O₅", "free_energy_at_25_C_kJ_per_mol": {"ωB97M-V": -77.0, "PBE0-D3(BJ)": -60.9, "r²SCAN-D4": -89.6, "LC-ωPBE-D3(BJ)": -68.4, "ωB97M-V in C-PCM": -94.9}, "energy_without_thermal_terms_by_ωB97M-V_kJ_per_mol": -163.5, "centre": "Sn6", "centre's_charge": 1.98, "centre's_neighbours": [{"atoms": "Sn6–O5", "group": "OH(Sn), which leaves", "length_ang": 4.258, "bond_order": 0, "charge": -0.97, "hydrogen_bonds_accepted": 0}, {"atoms": "Sn6–O7", "group": "OH", "length_ang": 2.057, "bond_order": 0.53, "charge": -0.93, "hydrogen_bonds_accepted": 1}, {"atoms": "Sn6–O8", "group": "OH", "length_ang": 2.059, "bond_order": 0.51, "charge": -0.88, "hydrogen_bonds_accepted": 1}, {"atoms": "Sn6–O9", "group": "OH", "length_ang": 2.045, "bond_order": 0.57, "charge": -0.99, "hydrogen_bonds_accepted": 0}, {"atoms": "Sn6–F10", "group": "F", "length_ang": 2.041, "bond_order": 0.43, "charge": -0.7, "hydrogen_bonds_accepted": 0}, {"atoms": "Sn6–O11", "group": "OH₂", "length_ang": 2.266, "bond_order": 0.29, "charge": -0.73, "hydrogen_bonds_accepted": 0}, {"atoms": "Sn6–O12", "group": "OH", "length_ang": 2.041, "bond_order": 0.58, "charge": -0.98, "hydrogen_bonds_accepted": 0}]}], "barrier": {"at_25_C_kJ_per_mol": {"ωB97M-V": 47.9, "PBE0-D3(BJ)": 43.1, "r²SCAN-D4": 48.7, "LC-ωPBE-D3(BJ)": 47.4, "ωB97M-V in C-PCM": 47.4}, "range_over_the_methods_kJ_per_mol": 5.6, "that_range_as_percent_of_ωB97M-V's_barrier": 12, "by_ωB97M-V_it_runs": "from intermediate 1 to saddle 2", "its_parts_by_ωB97M-V_kJ_per_mol": {"energy_in_a_vacuum": 29.2, "the_continuum": 16.8, "zero_point_energy": -0.3, "thermal_enthalpy": -2.2, "minus_T_times_entropy": 4.3}, "the_same_rise_by_the_structures'_B3LYP-D4_kJ_per_mol": 45.1}, "rates": [{"celsius": 25, "barrier_by_ωB97M-V_kJ_per_mol": 47.9, "log10_of_the_rate_per_second_with_1_mol_per_L_of_etchant": {"ωB97M-V": 4.4, "PBE0-D3(BJ)": 5.2, "r²SCAN-D4": 4.3, "LC-ωPBE-D3(BJ)": 4.5, "ωB97M-V in C-PCM": 4.5}}, {"celsius": 80, "barrier_by_ωB97M-V_kJ_per_mol": 48.7, "log10_of_the_rate_per_second_with_1_mol_per_L_of_etchant": {"ωB97M-V": 5.7, "PBE0-D3(BJ)": 6.4, "r²SCAN-D4": 5.5, "LC-ωPBE-D3(BJ)": 5.7, "ωB97M-V in C-PCM": 5.8}}], "net_reaction": {"about": "That bond's reaction with the neutral reagent, between separate molecules in the continuum with no explicit water, each at 1 mol/L but for water, which is pure. Against eight measured equilibria, ωB97M-V's net reactions are 28 kJ/mol (109%) too favourable for the four in which HF replaces a borate's OH, and 6 (47%) off on average for the rest. Against the NBS tables (Wagman et al., J. Phys. Chem. Ref. Data 11, Suppl. 2, 1982), ωB97M-V in SMD hydrates a lone HF 14 kJ/mol (43%) too weakly, and a water 4 kJ/mol (16%) too strongly, which by itself makes the side with HF too high.", "smiles": "F + [OH][Sn]([OH])([OH])[O][Sn]([OH])([OH])[OH] >> [OH][Sn]([OH])([OH])[F] + [OH][Sn]([OH])([OH])[OH]", "free_energy_at_25_C_kJ_per_mol": {"ωB97M-V": -36.4, "PBE0-D3(BJ)": -34.4, "r²SCAN-D4": -37.4, "LC-ωPBE-D3(BJ)": -36.9, "CCSD(T)": -28.8, "ωB97M-V in C-PCM": -29.8}, "energy_without_thermal_terms_by_ωB97M-V_kJ_per_mol": -13.9}, "other_saddles_or_held_points": {"about": "These are the structures' own B3LYP-D4 energies, with no thermal terms, above the reactants' complex. None is on the paths above.", "list": [{"between": ["intermediate 1", "an intermediate with the bond whole, and a new group other than water on the metal"], "is_a_saddle": true, "energy_kJ_per_mol": 22.3, "changing_bonds_ang": ["O–H 1.30", "O–H 1.23", "O–H 1.19", "O–H 1.14"]}, {"between": ["intermediate 1", "an intermediate with the bond whole, and a new group other than water on the metal"], "is_a_saddle": true, "energy_kJ_per_mol": 29.0, "changing_bonds_ang": ["O–H 1.24", "O–H 1.04", "O–H 1.18", "O–H 1.51"]}, {"between": ["the products' complex", "an intermediate with the bond whole, and a new group other than water on the metal"], "is_a_saddle": true, "energy_kJ_per_mol": 29.2, "changing_bonds_ang": ["O–Sn 2.89"]}, {"between": ["the reactants' complex", "an intermediate with the bond whole, and a new group other than water on the metal"], "is_a_saddle": true, "energy_kJ_per_mol": 46.4, "changing_bonds_ang": ["Sn–F 3.01"]}, {"between": ["the reactants' complex", "an intermediate with the bond whole, and a new group other than water on the metal"], "is_a_saddle": true, "energy_kJ_per_mol": 50.1, "changing_bonds_ang": ["Sn–F 2.95", "F–H 1.01", "O–H 1.42"]}]}, "starts_in_the_search": 10822, "series": ["M(OH)₃–OM(OH)₃, in which what changes is the element M", "Sn(OH)₃ bound to a metal through O, in which what changes is the group that leaves", "Sn(OH)₃–OSn(OH)₃ with each etchant"], "structures_ang": {"the separate cluster": ["O -0.421 2.334 -2.634", "Sn 0.180 0.632 -1.827", "O -1.184 -0.805 -1.900", "O 1.748 0.266 -2.974", "O 0.705 0.895 0.064", "Sn 0.072 -0.106 1.635", "O -0.636 1.274 2.857", "O -1.339 -1.302 0.886", "O 1.493 -1.067 2.622", "H -1.204 2.687 -2.177", "H -1.347 -1.128 -0.982", "H 2.152 -0.593 -2.761", "H -0.697 0.946 3.771", "H -1.331 -2.187 1.290", "H 1.810 -1.846 2.132"], "the reactants' complex": ["O 0.804 3.202 1.559", "Sn -0.291 1.556 1.110", "O 1.611 0.497 1.258", "O -0.736 1.138 3.041", "O -1.097 -0.346 0.513", "Sn -0.415 -1.898 -0.781", "O -0.419 -0.460 -2.197", "O -2.137 -2.812 -0.328", "O 1.099 -1.995 0.554", "F 2.796 1.450 -0.695", "O -2.059 2.445 0.655", "O 0.333 -3.267 -2.087", "O 0.345 1.770 -0.995", "H 0.307 4.002 1.325", "H 1.503 -0.483 1.069", "H -1.198 0.287 3.107", "H 0.019 -0.750 -3.013", "H -2.226 -3.627 -0.849", "H 1.832 -2.536 0.217", "H -2.082 2.695 -0.282", "H 1.368 1.710 -1.001", "H 0.454 -4.129 -1.657", "H 2.219 0.851 0.503", "H 0.038 0.989 -1.546", "H -2.067 -0.290 0.521"], "saddle 1": ["O 1.020 -0.785 -3.539", "Sn 1.073 -0.666 -1.508", "O 2.886 0.260 -1.503", "O 0.147 1.362 -1.679", "O 0.988 -0.267 0.609", "Sn -0.546 0.423 1.933", "O -0.914 -1.294 -1.348", "O -2.182 0.975 3.006", "O 0.914 0.781 3.268", "F -2.680 -0.026 -0.366", "O -0.623 2.027 0.680", "O -1.210 -1.466 2.009", "O 1.828 -2.529 -1.196", "H 0.208 -1.232 -3.823", "H -1.903 -0.576 -0.794", "H -0.589 1.398 -2.312", "H -0.961 -2.204 -1.015", "H -2.234 1.941 3.084", "H 0.542 1.152 4.085", "H -1.472 2.493 0.749", "H -0.216 1.687 -0.781", "H -0.660 -2.028 1.442", "H 2.785 1.213 -1.647", "H 1.941 -2.694 -0.247", "H 1.859 0.056 0.896"], "intermediate 1": ["O 0.043 -3.811 0.629", "Sn 0.588 -1.847 0.555", "O 1.751 -1.731 2.229", "O 2.134 -2.382 -0.653", "O 1.044 0.237 0.161", "Sn 0.004 1.995 -0.406", "O -0.871 0.819 -1.855", "O -1.478 1.298 1.066", "O 1.458 2.597 -1.693", "F 0.944 2.825 1.190", "O -1.291 3.553 -0.598", "O -1.104 -1.155 1.540", "O -0.677 -1.641 -1.277", "H -0.731 -3.931 1.201", "H 1.219 -1.452 2.990", "H 2.572 -1.591 -1.003", "H -0.796 -0.655 -1.565", "H -1.387 0.282 1.272", "H 2.091 3.177 -1.243", "H -1.778 1.107 -2.042", "H -0.975 4.159 -1.287", "H -1.885 -1.687 1.322", "H -2.396 1.457 0.794", "H 1.807 0.483 0.709", "H -0.286 -2.106 -2.035"], "saddle 2": ["O -0.492 -3.416 0.058", "Sn 0.768 -1.828 0.283", "O 1.521 -2.316 2.117", "O 2.328 -2.600 -0.775", "O 1.541 0.056 0.209", "Sn -0.336 2.530 -0.489", "O -1.351 1.096 -1.583", "O -1.144 1.708 1.183", "O -1.402 4.013 -1.312", "F 0.616 3.836 0.765", "O 1.360 2.152 -1.471", "O -0.973 -0.867 1.342", "O -0.200 -1.165 -1.587", "H -0.339 -4.054 0.772", "H 0.901 -2.064 2.819", "H 2.168 -3.535 -0.974", "H -0.826 -1.819 -1.937", "H -0.802 2.146 1.980", "H -1.152 4.866 -0.923", "H -2.265 0.989 -1.274", "H 1.679 1.327 -1.035", "H -1.835 -1.228 1.078", "H -1.041 0.146 1.279", "H 1.969 0.280 1.050", "H -0.692 -0.252 -1.574"], "the products' complex": ["O 1.566 1.035 -3.868", "Sn 1.408 1.033 -1.877", "O -0.222 -0.453 -2.193", "O 2.121 -0.478 -0.732", "O 0.156 2.226 -0.905", "Sn -1.313 -0.870 1.622", "O -1.638 0.865 0.566", "O -0.962 -1.780 -0.191", "O -3.255 -1.512 1.639", "F -0.646 -2.571 2.532", "O 0.900 -0.386 1.598", "O -1.338 0.136 3.397", "O 3.050 2.221 -1.801", "H 0.935 0.417 -4.269", "H -0.521 -0.996 -1.353", "H 3.069 -0.350 -0.560", "H -2.105 1.513 1.116", "H -0.436 -2.589 -0.094", "H -3.691 -1.229 2.457", "H 1.366 -0.445 0.705", "H 1.086 0.504 1.940", "H -1.186 -0.477 4.133", "H -1.027 -0.074 -2.582", "H 3.189 2.562 -0.904", "H -0.508 1.698 -0.378"]}, "run_times": ["search by a learned potential (OrbMol-v2) plus a model of solvation (25 atoms): 521 s on 32 vCPUs (AMD EPYC).", "convergence of saddles, with the descents to their ends, by B3LYP-D4 in C-PCM water, in PySCF, 11 runs (25 atoms): 339 to 941 s each on 16 vCPUs (AMD EPYC, Intel Xeon).", "relaxation of the lowest candidates by B3LYP-D4 in C-PCM water, in PySCF, 5 runs (25 atoms): 287 to 603 s each on 16 vCPUs (AMD EPYC, Intel Xeon).", "search by a learned potential (OrbMol-v2) plus a model of solvation, 5 runs (10 to 25 atoms): 97 to 1,874 s each on 16 vCPUs (AMD EPYC, Intel Xeon).", "vibrations by B3LYP-D4 in C-PCM water, in PySCF, 6 runs (25 atoms): 485 to 855 s each on 32 vCPUs (AMD EPYC).", "def2-TZVPD single points in PySCF, in four functionals in SMD water, and in ωB97M-V also in C-PCM and a vacuum, 12 runs (25 atoms): 558 to 870 s each on 8 vCPUs (AMD EPYC, Intel Xeon).", "relaxation of the lowest candidates by B3LYP-D4 in C-PCM water, in PySCF (15 atoms): 288 s on 8 vCPUs (AMD EPYC).", "vibrations by B3LYP-D4 in C-PCM water, in PySCF (15 atoms): 254 s on 16 vCPUs (AMD EPYC).", "relaxation of the lowest candidates by B3LYP-D4 in C-PCM water, in PySCF, 4 runs (2 to 10 atoms): 12 to 149 s each on 4 vCPUs (AMD EPYC, Intel Xeon).", "vibrations by B3LYP-D4 in C-PCM water, in PySCF, 4 runs (2 to 10 atoms): 7 to 149 s each on 4 vCPUs (AMD EPYC, Intel Xeon).", "search by a learned potential (OrbMol-v2) plus a model of solvation, 3 runs (2 to 9 atoms): 11 to 213 s each on 4 vCPUs (AMD EPYC).", "def2-TZVPD single points in PySCF, in four functionals in SMD water, and in ωB97M-V also in C-PCM and a vacuum, 5 runs (2 to 15 atoms): 11 to 378 s each on 4 vCPUs (AMD EPYC, Intel Xeon)."]}